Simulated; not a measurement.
{"formula": "C13H16O3", "space_group": "P2_1", "property": "relaxed structure and formation energy", "method": {"name": "r²SCAN+rVV10", "program": "dft", "known_error": "On molecular and organic crystals with hydrogen in our tests, none with a Hubbard U, it put 14 formation energies 0.1 eV per atom below their measured enthalpies, and made volumes 5% too small, on average. Its competing phases and elements may have used any of our builds. Put on one zero, their energies agreed within 0.13 meV per atom in nine of ten, but about one magnetic run in fifty ended in another state."}, "notes": ["A learned potential took the relaxation's first steps, and DFT finished it. No distortion of lower symmetry was looked for, except any that an order of spins or orbitals brings, so the crystal may be unstable against one.", "The hull is built from a list of measured and predicted phases of these elements, in the same method. Most of those were relaxed by a learned potential and then loosely by DFT, which in a few left the potential's cell as it was.", "The formation energy leaves out zero-point energy, which matters with so much hydrogen.", "The cohesive energy is relative to free atoms, and not to free molecules.", "An organic compound can lie far above the hull and still keep, since its bonds change only over high barriers.", "The groups are judged by their atoms' distances, and leave out bonds to metals.", "A label such as C1 counts that element's sites, in the structure's order.", "The formation energy is relative to graphite, H₂ molecules and O₂ molecules.", "Our list of phases has no other structure of this formula, so none was compared.", "In a crystal of molecules, the gap in r²SCAN+rVV10 was typically 35 to 45% narrower than by G₀W₀ in our tests."], "structure": {"cell": {"a": 7.726, "b": 6.793, "c": 10.3, "beta": 89.42}, "sites": [["C", "2a", 0.0481, -0.0136, 0.0596], ["C", "2a", 0.0946, 0.0764, 0.1751], ["C", "2a", 0.168, 0.9706, 0.9582], ["C", "2a", 0.201, 0.4271, 0.3491], ["C", "2a", 0.2256, 0.3385, 0.5857], ["C", "2a", 0.2313, 0.5873, 0.2482], ["C", "2a", 0.2478, 0.5, 0.4839], ["C", "2a", 0.2619, 0.1493, 0.1913], ["C", "2a", 0.272, 0.1337, 0.5419], ["C", "2a", 0.3103, 0.2472, 0.3166], ["C", "2a", 0.3158, 0.3917, 0.7118], ["C", "2a", 0.3347, 0.0426, 0.9741], ["C", "2a", 0.3819, 0.1306, 0.0904], ["H", "2a", 0.0023, 0.0888, 0.2549], ["H", "2a", 0.0814, 0.4277, 0.9517], ["H", "2a", 0.0642, 0.3843, 0.351], ["H", "2a", 0.0853, 0.3266, 0.603], ["H", "2a", 0.1317, 0.9034, 0.867], ["H", "2a", 0.1579, 0.7185, 0.274], ["H", "2a", 0.1927, 0.541, 0.1513], ["H", "2a", 0.2071, 0.7718, 0.5472], ["H", "2a", 0.2798, 0.2923, 0.7903], ["H", "2a", 0.2798, 0.5414, 0.7397], ["H", "2a", 0.3682, 0.6284, 0.2444], ["H", "2a", 0.3835, 0.549, 0.4818], ["H", "2a", 0.4283, 0.031, 0.8955], ["H", "2a", 0.4473, 0.2893, 0.3135], ["H", "2a", 0.4562, 0.3878, 0.699], ["H", "2a", 0.5127, 0.1851, 0.1023], ["O", "2a", 0.1381, 0.659, 0.5199], ["O", "2a", 0.282, -0.0036, 0.6185], ["O", "2a", 0.2964, 0.093, 0.4167]], "relaxed_in": "r²SCAN+rVV10", "before_relaxation": {"source": "a measured one from the Crystallography Open Database", "space_group": "P2_1", "cell": {"a": 7.851, "b": 6.932, "c": 10.634, "beta": 90.91}, "sites": [["C", "2a", 0.0641, 0, 0.063], ["C", "2a", 0.1043, 0.0854, 0.1778], ["C", "2a", 0.1847, 0.9929, 0.9691], ["C", "2a", 0.1991, 0.4317, 0.3554], ["C", "2a", 0.2223, 0.3402, 0.5839], ["C", "2a", 0.2272, 0.5906, 0.2583], ["C", "2a", 0.248, 0.5, 0.4874], ["C", "2a", 0.2652, 0.1644, 0.1995], ["C", "2a", 0.2706, 0.1398, 0.5404], ["C", "2a", 0.3088, 0.2574, 0.3239], ["C", "2a", 0.3096, 0.3869, 0.7096], ["C", "2a", 0.3438, 0.0701, 0.99], ["C", "2a", 0.3852, 0.1553, 0.105], ["H", "2a", 0.0215, 0.0901, 0.242], ["H", "2a", 0.0458, 0.4464, 0.9512], ["H", "2a", 0.0764, 0.393, 0.3536], ["H", "2a", 0.0973, 0.3362, 0.6005], ["H", "2a", 0.1573, 0.9347, 0.8905], ["H", "2a", 0.164, 0.7063, 0.2826], ["H", "2a", 0.1866, 0.5464, 0.1756], ["H", "2a", 0.201, 0.7482, 0.5433], ["H", "2a", 0.2738, 0.2935, 0.7731], ["H", "2a", 0.2777, 0.5172, 0.736], ["H", "2a", 0.3489, 0.6209, 0.2546], ["H", "2a", 0.3698, 0.5423, 0.4892], ["H", "2a", 0.426, 0.0654, 0.9255], ["H", "2a", 0.4303, 0.3004, 0.3217], ["H", "2a", 0.4335, 0.3799, 0.7002], ["H", "2a", 0.4958, 0.2074, 0.1189], ["O", "2a", 0.1413, 0.6572, 0.5229], ["O", "2a", 0.2816, 0.0042, 0.6124], ["O", "2a", 0.2954, 0.1034, 0.4184]]}}, "values": {"formation_energy_eV_per_atom": -0.255, "energy_above_hull_meV_per_atom": 145, "cohesive_energy_eV_per_atom": 4.82, "band_gap_eV": 4.48, "gap_is_direct": false, "least_direct_gap_eV": 4.51, "density_g_per_cm3": 1.35, "volume_Å3_per_atom": 8.45, "magnetic_order": "none", "covalent_groups_of_non_metals_per_formula_unit": {"C13H16O3": 1}, "dimensions_of_bonding": 0, "is_polar": true, "nearest_neighbours_Å": {"H–O": 0.98, "C–H": 1.08, "C–O": 1.22, "C–C": 1.39}, "neighbours": {"C1, C2, C3, C12 and C13": "1 H at 1.08 to 1.09 Å and 2 C at 1.39 to 1.40 Å (C–C–C 120°)", "C4 and C5": "1 H at 1.10 Å and 3 C at 1.50 to 1.53 Å", "C6 and C11": "3 H at 1.09 Å and 1 C at 1.52 Å", "C7 and C10": "1 H at 1.10 Å, 1 O at 1.42 to 1.47 Å and 2 C at 1.50 to 1.53 Å", "C8": "3 C (1 at 1.39, 1 at 1.40 and 1 at 1.50 Å)", "C9": "2 O at 1.22 and 1.33 Å (117° apart) and 1 C at 1.50 Å", "H1, H2, H3, H4, H5, H6, H7, H9, H10, H11, H12, H13, H14, H15 and H16": "1 C at 1.08 to 1.10 Å", "H8": "1 O at 0.98 Å, facing 1 O at 1.79 Å (O–H···O 165°)", "O1": "1 H at 0.98 Å and 1 C at 1.42 Å", "O2": "1 C at 1.22 Å", "O3": "2 C at 1.33 and 1.47 Å (123° apart)"}, "lowest_mixture_of_other_formulas": [{"formula": "CH4", "space_group": "I-43m", "share_of_atoms": 0.391, "formation_energy_eV_per_atom": -0.258, "structure_is_from": "the Materials Project"}, {"formula": "C", "share_of_atoms": 0.328}, {"formula": "H2O", "space_group": "R-3", "share_of_atoms": 0.281, "formation_energy_eV_per_atom": -1.067, "structure_is_from": "the Materials Project"}], "energy_above_that_mixture_meV_per_atom": 145}, "measured": ["Measured at 150 K: a = 7.851 Å, b = 6.932 Å, c = 10.634 Å and β = 90.91° (Peed et al., Organic letters, 2011; COD 1502257). The relaxed volume is 6.6% smaller. In the measured cell, the relaxed fractional coordinates put every atom but H within 0.23 Å of its measured place, and every H within 0.37 Å. A measured place of H is often rough, above all where it was found with X-rays, which hardly see H and put it too near the atom that it is bonded to."], "notes_on_the_results": {"notes": ["Its volume ends 7% smaller than in the measured structure from which it began. The calculation leaves out thermal and zero-point expansion.", "The strongest bonds, judged by their lengths, form separate C₁₃H₁₆O₃ groups, and the shortest contact between those is H–O at 1.79 Å. Between atoms other than H it is O–O at 2.75 Å.", "No moments survive from a start with parallel spins.", "The band gap is indirect, from the zone-boundary point k = (0, 0, 0.5) to the zone-boundary point k = (0.5, 0, 0.5). The least direct gap lies at the zone-boundary point k = (0.5, 0, 0.5). Here k is in the reciprocal axes of the conventional cell."]}, "run_times": {"relaxation_and_ground_state": ["The learned potential PET-MAD, first guess at the structure, which DFT may not use (64 atoms): 63 s on 4 vCPUs (AMD EPYC).", "r²SCAN+rVV10 single point (64 atoms, 18 k-points, spin-polarised): 23 s on 16 vCPUs (Intel Xeon).", "r²SCAN+rVV10 relaxation, 2 runs (64 atoms): 36 s (72 k-points, 2 steps) and 46 s (18 k-points, 14 steps) on 16 vCPUs (Intel Xeon).", "r²SCAN+rVV10 single point with band energies, 3 runs (64 atoms, 18 k-points): from 12 s (bands at 15 k-points) to 43 s (bands at 55 k-points) on 16 vCPUs (Intel Xeon), summing to 81 s.", "Together these used 54 vCPU-minutes."]}}